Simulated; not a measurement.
{"formula": "Au2Al2Bi", "space_group": "I4/mmm", "property": "electric field gradients and quadrupole couplings", "method": {"name": "r²SCAN", "program": "dft", "known_error": "These runs use's own PAW data, which differ from the ground state's."}, "notes": ["Spin–orbit coupling is left out, which can move the gradients at and beside Au and Bi. In our tests it moved some heavy elements' by next to nothing, and Bi's in Bi₂Se₃ by over half."], "caution": "Some of these results are doubtful; see the notes after them.", "values": {"sites": {"Au": {"Vzz_1e21_V_per_m2": -14.7, "asymmetry": 0.0, "isotope": "197Au", "quadrupole_coupling_size_MHz": 194, "highest_NQR_line_MHz": 97.2}, "Al": {"Vzz_1e21_V_per_m2": 0.15, "asymmetry": 0.0, "isotope": "27Al", "quadrupole_coupling_size_MHz": 0.523, "highest_NQR_line_MHz": 0.157}, "Bi": {"Vzz_1e21_V_per_m2": -10.9, "asymmetry": 0.0, "Vzz_axis": "along c", "isotope": "209Bi", "quadrupole_coupling_size_MHz": 111, "highest_NQR_line_MHz": 18.5}}}, "structure": {"cell": {"a": 4.101, "c": 11.934}, "sites": [["Au", "4e", 0, 0, 0.3801], ["Al", "4d", 0, 0.5, 0.25], ["Bi", "2a", 0, 0, 0]], "relaxed_in": "r²SCAN", "starting_structure": "a calculated one from the Alexandria database"}, "ground_state": {"method": "r²SCAN", "program": "dft", "energy_above_hull_meV_per_atom": 105, "magnetic_order": "none"}, "notes_on_the_results": {"notes": ["The gradients are for atoms at rest. Vzz is the tensor's principal value of largest size. A coupling is the size of eQVzz/h, for the isotope's tabulated quadrupole moment Q (Stone, IAEA, INDC(NDS)-0833, 2021, and for Bi arXiv:2503.19488).", "By Löwdin's projections in the DFT code, Bi's p orbital along the axis of Vzz holds 1.01 electrons, and the two across it 1.08 each on average. These counts move charge from anions to cations, so they compare only between sites with like neighbours, and to about 0.03 electron. In our tests an imbalance of under 0.2 electron followed the gradient poorly.", "The gradient at Au is less sure than the known error says. Those of linear gold(I) were 11 to 38% too small, and those of square-planar gold(III) up to 1.9 mm/s off, most of all where the measured one is near zero.", "At Au and Al, a coarser mesh of k-points may change the gradient by up to a quarter, or by 0.04 × 10²¹ V/m² where it is small."]}, "run_times": {"this_property": ["r²SCAN single point with electric field gradients (5 atoms, 4,000 k-points): 83 s on 4 vCPUs (Intel Xeon).", "r²SCAN single point with electric field gradients on a coarser k-mesh as a check (5 atoms, 1,944 k-points): 39 s on 4 vCPUs (Intel Xeon).", "r²SCAN single point (5 atoms, 864 k-points): 7 s on 4 vCPUs (AMD EPYC).", "Together these used 8.6 vCPU-minutes."]}}